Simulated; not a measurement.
{"formula": "Ir", "space_group": "Fm-3m", "property": "sound speeds, the Debye temperature, and rough estimates of the thermal conductivity", "method": {"name": "Christoffel's equation for sound, starting from the crystal as relaxed in r²SCAN+D3", "program": "dft", "run_in": "r²SCAN+D3", "by_quantity": ["Debye temperature, longitudinal speed of sound, transverse speed of sound: r²SCAN+D3, from the elastic constants"], "in_general": "The elastic constants, from strained cells in the ground state's own method, give the speeds and the Debye temperature. Cahill's model gives the conductivity of a glass, and Slack's formula a rough one for the crystal, with no scattering calculated and the anharmonicity guessed from Poisson's ratio. In our test on 51 measured crystals, with r²SCAN's elastic constants, Slack's was typically off by a factor of 2.6, either way. The ground state's own program gives the stresses. Our own scripts fit the elastic constants to them, and apply the published formulas."}, "structure": {"cell": {"a": 3.831}, "sites": [["Ir", "4a", 0, 0, 0]], "relaxed_in": "r²SCAN+D3", "starting_structure": "a measured one from the Crystallography Open Database"}, "values": {"longitudinal_sound_speed_of_a_polycrystal_in_km/s": 5.64, "shear_sound_speed_of_a_polycrystal_in_km/s": 3.3, "Debye_mean_of_the_sound_speeds_in_km/s": 3.65, "highest_sound_speed_in_any_direction_in_km/s": 5.85, "lowest_sound_speed_in_any_direction_in_km/s": 2.95, "acoustic_impedance_of_a_polycrystal_in_MRayl": 128.1, "Debye_temperature_from_the_elastic_constants_in_K": 451, "least_lattice_thermal_conductivity_at_300_K_by_Cahill's_model_in_W/(m_K)": 1.02, "lattice_thermal_conductivity_at_300_K_by_Slack's_formula_in_W/(m_K)": null}, "notes_on_the_results": {"notes": ["Sound, from the elastic constants by the DFT code's r²SCAN+D3: in a polycrystal 5.64 km/s lengthwise and 3.30 in shear, from a bulk modulus of 392 GPa, a shear modulus of 248 GPa and a density of 22.71 g/cm³. Its acoustic impedance is 128.1 MRayl.", "The three waves' speeds in km/s are 5.37, 3.57 and 3.57 along a. Over all directions they range from 2.95 to 5.85.", "Debye temperature: 451 K, from a mean speed of 3.65 km/s, which is over the single crystal's directions and weights the slowest waves most.", "Cahill's model gives 1.02 W/(m K) at 300 K for the conductivity that its lattice would have as a glass, which is roughly the least that it could have.", "In r²SCAN+D3 it is a metal, whose electrons carry and scatter heat, so Slack's estimate is left out."]}, "run_times": {"this_calculation": ["r²SCAN+D3 relaxation in a fixed cell for the elastic constants, 2 runs (1 atom, 30×30×30 k-mesh, 1 step): 5 to 6 s each on 16 vCPUs (AMD EPYC)."]}}